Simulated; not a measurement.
{"formula": "ScVO4", "space_group": "I4_1/a", "property": "electronic permittivity and Born charges", "method": {"name": "HSE06 perturbation theory, with the ions held, on the structure from r²SCAN", "program": "dft", "known_error": "In our tests of HSE06 on 19 crystals without moments, the electronic permittivity was typically 2% from the measured one, and at worst 35% too low."}, "notes": ["The indices and the reflectance, at normal incidence, hold well below the gap and above the vibrations, and the polarisability is by Clausius and Mossotti's relation. A single permittivity is a mean over directions, and the single index and the reflectance follow from the mean electronic permittivity. The principal indices are listed lowest first, and the birefringence is their spread.", "Tensors have x along a and y in the plane of a and b, and a Born tensor is that of the atom at its site's listed position, with a row for each direction of the field.", "The structure's stability wasn't tested in HSE06.", "The remaining notes are on the crystal's structure and ground state.", "In our tests on thirteen oxides of pentavalent V, the gap in r²SCAN was from 13% narrower than the measured one to 30% wider, and more often wider."], "structure": {"origin_choice": 2, "cell": {"a": 4.851, "c": 10.622}, "sites": [["Sc", "4a", 0, 0.25, 0.125], ["V", "4b", 0, 0.25, 0.625], ["O", "16f", 0.1618, 0.0111, 0.2929]], "relaxed_in": "r²SCAN", "starting_structure": "a calculated one from the Open Quantum Materials Database"}, "values": {"electronic_permittivity": 5.02, "refractive_index": 2.24, "principal_refractive_indices": [2.145, 2.287, 2.287], "birefringence": 0.142, "reflectance_below_the_gap": 0.147, "electronic_polarisability_Å3_per_formula_unit": 8.54, "electronic_permittivity_tensor": [[5.23, 0, 0], [0, 5.23, 0], [0, 0, 4.6]], "born_charges_e": [{"site": "Sc", "mean": 4.56, "tensor": [[4.77, 0.2, 0], [-0.2, 4.77, 0], [0, 0, 4.13]]}, {"site": "V", "mean": 5.02, "tensor": [[5.34, -0.35, 0], [0.35, 5.34, 0], [0, 0, 4.39]]}, {"site": "O", "mean": -2.4, "tensor": [[-2.12, -1.08, 0.51], [-1.16, -2.93, 0.85], [0.35, 0.91, -2.13]]}]}, "ground_state": {"method": "r²SCAN", "program": "dft", "energy_above_hull_meV_per_atom": 24, "magnetic_order": "none"}, "notes_on_the_results": {"notes": ["The remaining notes are on the crystal's structure and ground state.", "The crystal lies 24 meV per atom above another structure of this formula, a measured one (COD 4501809) in space group I4_1/amd."]}, "run_times": {"this_property": ["HSE06 single point (12 atoms, 32 k-points): 16 s on 16 vCPUs (Intel Xeon).", "HSE06 DFPT permittivity and Born charges with their ground state (12 atoms, 32 k-points): 87 s on 16 vCPUs (AMD EPYC).", "Together these used 27 vCPU-minutes."]}}